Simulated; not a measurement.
{"formula": "AgIn3P2Te2", "space_group": "P-4m2", "property": "point defect", "of": {"defect": "Te vacancy"}, "method": {"name": "HSE06 supercell at one k-point, with the atoms held where r²SCAN+rVV10 left them after a search in PBEsol, and corrected for its size", "program": "VASP 6.6.1, with our DFT code for the band gap and the permittivities, and pydefect 0.10.1 for the correction", "known_error": "Seven anion vacancies' levels were 0.5 eV from measured ones on average."}, "notes": ["The remaining notes are on the crystal's structure and ground state.", "The ground state's two gaps alone don't show whether spin–orbit coupling has inverted the bands.", "r²SCAN+rVV10 puts Cu's and Ag's filled d levels too high, so such a compound's gap is typically 0.6 to 1.1 eV too narrow, and can close.", "With spin–orbit coupling a gap in r²SCAN+rVV10 is usually too narrow, unless the bands are inverted, so it needn't be nearer the real one than the gap without."], "caution": "Some of these results are doubtful; see the notes after them.", "structure": {"cell": {"a": 4.301, "c": 12.629}, "sites": [["Ag", "1a", 0, 0, 0], ["In", "1d", 0, 0, 0.5], ["In", "2f", 0.5, 0.5, 0.2755], ["P", "2g", 0, 0.5, 0.3877], ["Te", "2g", 0, 0.5, 0.8642]], "relaxed_in": "r²SCAN+rVV10", "starting_structure": "a calculated one, made by putting other elements into a structure from the Materials Project or the Crystallography Open Database and relaxing it with the learned potential PET-OMat"}, "values": {"host_band_gap_eV": 0.72, "stable_charges": [0], "transition_levels": []}, "ground_state": {"method": "r²SCAN+rVV10", "program": "our DFT code", "energy_above_hull_meV_per_atom": 25, "magnetic_order": "none"}, "notes_on_the_results": {"notes": ["Charges from +2 to −4 were calculated, in a supercell of 48 atoms whose images lie 9.6 Å apart. There, at one mean-value k-point, away from Γ, VASP relaxed 18 defect structures with PBEsol, and then, with r²SCAN+rVV10, the best at each charge that the defect held. A relaxation stops, often at its first step in the second functional, once it is predicted to gain under 4 meV more in the first or 8 meV in the second, and that gain is counted. One that runs out of steps may have up to 50 meV left. The size correction (after Kumagai and Oba) uses a static permittivity of 11.1 to 11.6 by axis, from our DFT code's perturbation theory with r²SCAN. That functional gives this crystal a direct gap of only 0.35 eV, so the permittivity is a rough one, from a coarse k-mesh that avoids the points of high symmetry.", "VASP then ran HSE06 on three of the defect's structures and on the perfect cell, with the atoms held. Those are the states that were stable in r²SCAN or might become so, and the hybrid hasn't tested any other charge. The valence-band top is the perfect cell's highest level, moved by r²SCAN's step from its k-point to the true top, and the gap of 0.7 eV is HSE06's by our DFT code. These values leave out spin–orbit coupling, which narrows the ground state's gap by 0.12 eV.", "The defect is neutral at every Fermi level, with no level found in the gap. No positive state was found to be stable in the gap. No negative state was found to be stable in the gap.", "Counting from the valence-band top, the study from r²SCAN+rVV10's energies, in the same gap, has no level in the gap.", "At a charge of 0, its 2 nearest Ag (at first 2.75 Å away) move about 0.65 Å outwards, and its 2 nearest In (at first 2.78 Å away) move about 0.45 Å inwards."]}, "run_times": {"this_property": ["Our DFT code, r²SCAN single point, 2 runs (8 atoms): 6 s (36 k-points) and 9 s (144 k-points) on 4 vCPUs (AMD EPYC 9R45).", "Our DFT code, r²SCAN single point with band energies, 4 runs (8 atoms): from 10 s (100 k-points, bands at 3 k-points) to 29 s (100 k-points, bands at 78 k-points) on 4 vCPUs (Intel Xeon), summing to 65 s.", "Our DFT code, HSE06 single point with band energies (8 atoms, 147 k-points, bands at 4 k-points): 2.3 min on 16 vCPUs (AMD EPYC).", "Our DFT code, HSE06 single point (8 atoms, 147 k-points): 84 s on 16 vCPUs (Intel Xeon).", "Our DFT code, r²SCAN DFPT permittivity and Born charges with their ground state (8 atoms, 36 k-points): 3.2 min on 4 vCPUs (Intel Xeon 6975P-C).", "Our DFT code, r²SCAN DFPT Γ-point phonons with their ground state (8 atoms, 36 k-points): 26 min on 4 vCPUs (Intel Xeon Platinum 8375C).", "pydefect, finite-size charge corrections, 21 runs: 2 s each on 4 vCPUs, summing to 42 s.", "Its runs, timed or not, include those on the perfect crystal, and the semilocal search for the defect's structures."]}}